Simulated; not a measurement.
{"material": "amorphous Mg₀.₈Al₀.₂O₁.₁ on GaN", "family": "amorphous insulators on GaN and silicon carbide", "design": {"channel": "GaN", "host": "Mg", "guest": "Al", "share": 0.2, "nitrogen": 0}, "what": "one cell of amorphous Mg₀.₈Al₀.₂O₁.₁", "formula": "Al12Mg48O66", "method": "Quenched from the melt with the learned potential PET-MAD, which also gave the vibrations, and relaxed with its cell in r²SCAN (our DFT code). The gap with vibrations is from one snapshot, so its difference from the gap at rest is noisy. A gap is at Γ. It passes over one filled level for every 20 anions, and up to as many empty ones that are spread over fewer than ten atoms. The optical permittivity is from r²SCAN in VASP.", "check_against_measurements": {"summary": "Barriers for holes were compared with 18 photoemission values from three groups, mostly of simple oxides on GaN. A change of insulator within one group's values was 0.63 eV off, against 1.03 eV for predicting no change, but among the metal oxides alone it was hardly better than predicting no change. Barriers for electrons failed the same check (1.6 eV off, no better than no change), and oxynitrides, the interface's own dipole and the other properties are unchecked.", "properties": {"barrier for holes": {"bar": "missed, with an error in a change of 0.63 eV, where 0.5 was allowed and predicting no change gives 1.03", "least_change_taken_as_resolved": "0.65 eV"}}, "failed": {"barrier for electrons": "an error in a change of 1.63 eV, against a bar of 0.50 and 1.60 for predicting no change"}}, "caveats": ["The hybrid's gaps of these glasses can miss those of real films by about 2 eV either way. Silica's is 9.9 eV against a measured 8.9 (Afanas'ev and Stesmans, 2000), and MgO's barriers on GaN are 2.3 eV for holes and 0.1 for electrons, against a measured 1.2 and 2.8 (Supardan and colleagues, 2019)."], "caution": "Some of these results are doubtful; see the notes after them.", "quench_ps": 14.4, "partly_crystallised": false, "density_g_cm3": 2.886, "optical_permittivity_zz": 2.816, "gap_ev": {"r2scan": 3.4, "hse06": 4.391, "dielectric_dependent_pbe0": 6.112, "dielectric_dependent_pbe0_with_vibrations": 6.123}, "cations": {"Al": {"anions_around": 4.167, "median_bond_angstrom": 1.769}, "Mg": {"anions_around": 4.604, "median_bond_angstrom": 2.023}}, "largest_force_left_ev_angstrom": 0.016, "structure_from_learned_potential": {"lattice_angstrom": [[11.379, 0.0, 0.0], [0.0, 11.379, 0.0], [0.0, 0.0, 11.379]], "sites_fractional": [["Al", 0.1134, 0.7087, 0.0203], ["Mg", 0.3534, 0.2133, 0.0294], ["O", 0.4033, 0.6987, 0.9114], ["O", 0.0932, 0.1566, 0.7595], ["Mg", 0.0292, 0.3052, 0.824], ["Al", 0.9344, 0.5831, 0.7064], ["O", 0.7396, 0.7978, 0.9531], ["Mg", 0.01, 0.6966, 0.4489], ["Mg", 0.0109, 0.2153, 0.4093], ["O", 0.4586, 0.8059, 0.3672], ["O", 0.6814, 0.1922, 0.9943], ["O", 0.1251, 0.8445, 0.6524], ["Mg", 0.6948, 0.8381, 0.1389], ["O", 0.0302, 0.9421, 0.8629], ["Al", 0.8272, 0.163, 0.9521], ["O", 0.9186, 0.7353, 0.7529], ["Al", 0.2948, 0.7722, 0.8349], ["O", 0.1484, 0.7183, 0.8627], ["Mg", 0.2166, 0.3205, 0.2827], ["Mg", 0.1717, 0.0404, 0.8646], ["O", 0.2732, 0.3376, 0.1258], ["O", 0.5645, 0.6961, 0.5662], ["Mg", 0.7924, 0.3008, 0.4075], ["O", 0.645, 0.2475, 0.3081], ["O", 0.5284, 0.75, 0.1141], ["O", 0.8688, 0.1476, 0.3381], ["O", 0.4622, 0.2788, 0.6025], ["Mg", 0.2105, 0.6763, 0.5789], ["Mg", 0.6444, 0.3056, 0.1299], ["Mg", 0.6623, 0.9621, 0.8341], ["Mg", 0.8176, 0.6089, 0.303], ["Mg", 0.5534, 0.7849, 0.9428], ["O", 0.7797, 0.5686, 0.6821], ["O", 0.7725, 0.7257, 0.4325], ["O", 0.418, 0.484, 0.7654], ["Al", 0.496, 0.7999, 0.6545], ["Mg", 0.707, 0.5825, 0.524], ["Mg", 0.588, 0.4161, 0.3552], ["O", 0.3165, 0.9521, 0.2606], ["Mg", 0.0537, 0.9643, 0.5433], ["Mg", 0.4774, 0.1991, 0.3006], ["O", 0.3238, 0.5724, 0.2328], ["Mg", 0.3673, 0.3214, 0.737], ["Mg", 0.3555, 0.6593, 0.3792], ["Mg", 0.3693, 0.672, 0.0911], ["O", 0.1206, 0.1262, 0.5073], ["O", 0.2213, 0.0982, 0.0186], ["Mg", 0.4658, 0.8777, 0.209], ["O", 0.4064, 0.095, 0.4166], ["Mg", 0.6493, 0.5561, 0.0926], ["O", 0.3337, 0.5634, 0.5195], ["Mg", 0.7331, 0.4664, 0.8726], ["O", 0.7174, 0.2463, 0.5598], ["Mg", 0.952, 0.0578, 0.2176], ["O", 0.9812, 0.6479, 0.2887], ["O", 0.6039, 0.9769, 0.2071], ["Mg", 0.9392, 0.4607, 0.0287], ["O", 0.7508, 0.4742, 0.3763], ["Mg", 0.2266, 0.082, 0.3672], ["O", 0.078, 0.9359, 0.2085], ["Al", 0.4559, 0.5498, 0.8954], ["O", 0.1866, 0.7014, 0.3995], ["O", 0.5783, 0.4621, 0.528], ["O", 0.936, 0.3258, 0.5136], ["Mg", 0.7264, 0.0768, 0.5923], ["Al", 0.3873, 0.937, 0.4213], ["O", 0.7709, 0.6696, 0.1471], ["Mg", 0.0981, 0.2051, 0.0825], ["Al", 0.8421, 0.6964, 0.0097], ["O", 0.8388, 0.9289, 0.1713], ["O", 0.689, 0.9694, 0.459], ["Mg", 0.3137, 0.3987, 0.4863], ["O", 0.0436, 0.6025, 0.5882], ["O", 0.6631, 0.356, 0.7576], ["O", 0.5916, 0.0824, 0.7233], ["O", 0.0672, 0.3474, 0.9834], ["O", 0.3096, 0.0977, 0.6784], ["O", 0.8882, 0.0013, 0.6126], ["O", 0.2361, 0.7831, 0.0756], ["O", 0.9421, 0.1277, 0.0534], ["O", 0.2387, 0.9343, 0.4711], ["O", 0.9772, 0.4347, 0.7291], ["Mg", 0.5764, 0.0733, 0.0687], ["Mg", 0.2812, 0.9245, 0.644], ["O", 0.8682, 0.5768, 0.9176], ["Mg", 0.4246, 0.0468, 0.8274], ["Mg", 0.8375, 0.8865, 0.4823], ["Mg", 0.9354, 0.0629, 0.7665], ["O", 0.1186, 0.1835, 0.2654], ["O", 0.3896, 0.3513, 0.3294], ["O", 0.3752, 0.5016, 0.0197], ["Mg", 0.7123, 0.0687, 0.314], ["Mg", 0.0678, 0.4273, 0.5565], ["O", 0.4222, 0.2197, 0.8708], ["O", 0.7651, 0.4159, 0.0511], ["O", 0.2974, 0.9254, 0.8295], ["O", 0.2188, 0.3324, 0.6279], ["O", 0.6059, 0.5768, 0.922], ["Mg", 0.4667, 0.5597, 0.6179], ["O", 0.5993, 0.8132, 0.7676], ["Mg", 0.7441, 0.711, 0.7848], ["Mg", 0.1405, 0.5733, 0.2798], ["Al", 0.0461, 0.813, 0.7803], ["Mg", 0.4612, 0.1083, 0.5867], ["O", 0.0982, 0.567, 0.0809], ["O", 0.8102, 0.0226, 0.8849], ["Mg", 0.9548, 0.812, 0.224], ["O", 0.5296, 0.9671, 0.9456], ["Mg", 0.8428, 0.3268, 0.6657], ["O", 0.1513, 0.4257, 0.3934], ["Mg", 0.6161, 0.8093, 0.441], ["Al", 0.185, 0.1812, 0.6365], ["Mg", 0.9125, 0.9406, 0.0007], ["Al", 0.6031, 0.3366, 0.6137], ["O", 0.8734, 0.2315, 0.8194], ["O", 0.485, 0.2014, 0.131], ["O", 0.5497, 0.4526, 0.1859], ["O", 0.3477, 0.7475, 0.6863], ["O", 0.4523, 0.9254, 0.5734], ["Al", 0.3936, 0.4383, 0.1803], ["O", 0.9737, 0.7731, 0.0407], ["Mg", 0.2198, 0.9525, 0.1167], ["O", 0.9924, 0.8645, 0.4172], ["Mg", 0.5966, 0.2217, 0.8407], ["Mg", 0.1612, 0.8567, 0.3376], ["Mg", 0.2026, 0.4493, 0.0195]]}, "structure_after_r2scan": {"lattice_angstrom": [[11.333, 0.03, 0.01], [0.03, 11.481, 0.013], [0.01, 0.013, 11.259]], "sites_fractional": [["Al", 0.1124, 0.7081, 0.0213], ["Mg", 0.3526, 0.213, 0.0298], ["O", 0.4024, 0.6986, 0.9117], ["O", 0.0919, 0.1542, 0.7592], ["Mg", 0.0291, 0.303, 0.8211], ["Al", 0.9325, 0.5837, 0.7131], ["O", 0.7391, 0.7988, 0.9535], ["Mg", 0.0109, 0.6981, 0.4527], ["Mg", 0.012, 0.2174, 0.4099], ["O", 0.4573, 0.8061, 0.3659], ["O", 0.6821, 0.1924, 0.9955], ["O", 0.1239, 0.8469, 0.652], ["Mg", 0.6949, 0.8383, 0.138], ["O", 0.0308, 0.9417, 0.8644], ["Al", 0.8274, 0.1622, 0.9521], ["O", 0.9158, 0.7386, 0.7488], ["Al", 0.2937, 0.7726, 0.8351], ["O", 0.1468, 0.7196, 0.8623], ["Mg", 0.218, 0.3206, 0.2834], ["Mg", 0.1724, 0.0392, 0.8628], ["O", 0.2734, 0.3388, 0.125], ["O", 0.5635, 0.6954, 0.5643], ["Mg", 0.7916, 0.2989, 0.4065], ["O", 0.6472, 0.2487, 0.3061], ["O", 0.5289, 0.7487, 0.1148], ["O", 0.8706, 0.1476, 0.3395], ["O", 0.4581, 0.2796, 0.6009], ["Mg", 0.2112, 0.6721, 0.5818], ["Mg", 0.6466, 0.3075, 0.1282], ["Mg", 0.663, 0.9606, 0.8348], ["Mg", 0.8205, 0.6084, 0.303], ["Mg", 0.552, 0.7851, 0.9426], ["O", 0.777, 0.5688, 0.6859], ["O", 0.7732, 0.7251, 0.4337], ["O", 0.4164, 0.4839, 0.7655], ["Al", 0.495, 0.7993, 0.6531], ["Mg", 0.7073, 0.5813, 0.5241], ["Mg", 0.5887, 0.4156, 0.3538], ["O", 0.3181, 0.9542, 0.2571], ["Mg", 0.0544, 0.9657, 0.541], ["Mg", 0.4801, 0.1996, 0.3016], ["O", 0.3247, 0.571, 0.235], ["Mg", 0.3657, 0.3232, 0.7397], ["Mg", 0.3574, 0.6584, 0.3814], ["Mg", 0.3696, 0.6707, 0.0929], ["O", 0.1218, 0.1269, 0.5061], ["O", 0.2216, 0.0982, 0.0175], ["Mg", 0.4652, 0.8779, 0.2054], ["O", 0.407, 0.0949, 0.4157], ["Mg", 0.651, 0.5565, 0.0913], ["O", 0.3335, 0.5603, 0.5212], ["Mg", 0.7333, 0.4706, 0.8658], ["O", 0.7138, 0.2448, 0.5587], ["Mg", 0.9552, 0.0595, 0.219], ["O", 0.9838, 0.6499, 0.2903], ["O", 0.6032, 0.9757, 0.2073], ["Mg", 0.9406, 0.4626, 0.0231], ["O", 0.752, 0.4743, 0.3748], ["Mg", 0.2264, 0.081, 0.3636], ["O", 0.0788, 0.9373, 0.2093], ["Al", 0.4553, 0.5516, 0.8948], ["O", 0.1881, 0.7017, 0.4029], ["O", 0.5784, 0.4615, 0.5278], ["O", 0.9344, 0.3257, 0.5144], ["Mg", 0.7259, 0.077, 0.5911], ["Al", 0.3881, 0.9382, 0.4192], ["O", 0.7715, 0.6696, 0.1469], ["Mg", 0.0984, 0.2061, 0.0808], ["Al", 0.8436, 0.6982, 0.0094], ["O", 0.8372, 0.9317, 0.1757], ["O", 0.69, 0.9673, 0.4588], ["Mg", 0.3159, 0.3966, 0.4896], ["O", 0.0434, 0.6016, 0.5929], ["O", 0.6612, 0.3554, 0.757], ["O", 0.5911, 0.0822, 0.7234], ["O", 0.069, 0.3474, 0.9804], ["O", 0.3087, 0.095, 0.6791], ["O", 0.8873, 0.0004, 0.6134], ["O", 0.2346, 0.7807, 0.0797], ["O", 0.9432, 0.1282, 0.0537], ["O", 0.2385, 0.9355, 0.4688], ["O", 0.9724, 0.4345, 0.7318], ["Mg", 0.5767, 0.0744, 0.07], ["Mg", 0.2811, 0.9233, 0.6425], ["O", 0.8711, 0.5817, 0.913], ["Mg", 0.425, 0.0466, 0.8276], ["Mg", 0.8373, 0.8832, 0.4881], ["Mg", 0.9355, 0.0619, 0.767], ["O", 0.1188, 0.1853, 0.2639], ["O", 0.391, 0.3513, 0.3299], ["O", 0.3758, 0.5021, 0.0198], ["Mg", 0.7176, 0.063, 0.3106], ["Mg", 0.0653, 0.4274, 0.5587], ["O", 0.4221, 0.2192, 0.8704], ["O", 0.7666, 0.4188, 0.0464], ["O", 0.2991, 0.9239, 0.8312], ["O", 0.2158, 0.3306, 0.6323], ["O", 0.6061, 0.5796, 0.919], ["Mg", 0.4677, 0.5597, 0.6187], ["O", 0.5987, 0.8142, 0.7663], ["Mg", 0.7424, 0.7121, 0.7851], ["Mg", 0.1419, 0.5724, 0.284], ["Al", 0.0436, 0.8143, 0.7797], ["Mg", 0.4599, 0.1087, 0.5865], ["O", 0.0969, 0.566, 0.0777], ["O", 0.8097, 0.0226, 0.8874], ["Mg", 0.9541, 0.815, 0.2295], ["O", 0.5295, 0.967, 0.9479], ["Mg", 0.8396, 0.3253, 0.6659], ["O", 0.1504, 0.4242, 0.3949], ["Mg", 0.6162, 0.8097, 0.4392], ["Al", 0.1853, 0.18, 0.6368], ["Mg", 0.9139, 0.9418, 0.0033], ["Al", 0.6, 0.3358, 0.6128], ["O", 0.8728, 0.2293, 0.8177], ["O", 0.4849, 0.2023, 0.1309], ["O", 0.5505, 0.453, 0.184], ["O", 0.3467, 0.7476, 0.6851], ["O", 0.4525, 0.925, 0.573], ["Al", 0.3941, 0.4384, 0.1799], ["O", 0.9734, 0.775, 0.043], ["Mg", 0.2192, 0.9515, 0.1137], ["O", 0.9914, 0.8638, 0.4171], ["Mg", 0.5972, 0.221, 0.8408], ["Mg", 0.1643, 0.8547, 0.3366], ["Mg", 0.2032, 0.4497, 0.0172]]}, "notes_on_the_results": {"known_limit": "Against 12 measured cases on GaN and SiC, ten of this method's conduction edges were within about 0.8 eV, as often high as low. MgO's was about 3 eV too low, and that of an oxide of Al and Ti 1.5 eV too high. So a change in the barrier for electrons between insulators was no better than predicting none. "}, "run_times": ["r²SCAN and HSE06 on the channel's crystal in our DFT code (4 atoms): 11 s on 16 vCPUs (Intel Xeon).", "melt, quench and vibrations of the glass with PET-MAD, 6 runs (126 atoms): 2,616 to 4,400 s each on 4 vCPUs (AMD EPYC).", "r²SCAN relaxation of the glass in our DFT code, 6 runs (126 atoms): 61 to 354 s each on 16 vCPUs (AMD EPYC, Intel Xeon).", "levels of the glass in our DFT code, once with HSE06 and twice with dielectric-dependent PBE0, 6 runs (126 atoms): 252 to 393 s each on 16 vCPUs (AMD EPYC, Intel Xeon).", "melt and quench of the insulator on the channel with PET-MAD, 10 runs (303 atoms): 1,163 to 2,783 s each on 16 vCPUs (AMD EPYC).", "r²SCAN relaxation of the stack in our DFT code, 10 runs (393 atoms): 304 to 831 s each on 16 vCPUs (AMD EPYC, Intel Xeon)."]}